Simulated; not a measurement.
{"formula": "V2Ru5GaB2", "space_group": "P4/mbm", "property": "magnetic ground state among collinear orders", "method": {"name": "r²SCAN", "program": "dft", "known_error": "On metals of V to Ni other than oxides and halides in our tests, it told rightly whether a magnet has a net moment or is an antiferromagnet in 82 of 96, made strong magnets' net moments 14% too large on average, and gave moments to 13 of 22 that have no magnetic order. Its competing phases and elements may have used any of our builds. Put on one zero, their energies agreed within 0.13 meV per atom in nine of ten, but about one magnetic run in fifty ended in another state."}, "notes": ["The moments are spins alone, and a site's is that within a sphere whose radius is about 0.4 of its atom's shortest bond.", "A label such as Ru2 counts that element's sites, in the structure's order.", "Plain r²SCAN's moments in the antiferromagnetic metals that we tested were about right where the measured ones are large, but 1 to 2 μB too high where those are about 2 μB or less. Plain r²SCAN also gives moments, small or large, to many metals that have no magnetic order."], "caution": "Some of these results are doubtful; see the notes after them.", "structure": {"cell": {"a": 9.11, "c": 2.916}, "sites": [["V", "4g", 0.176, 0.676, 0], ["Ru", "2c", 0, 0.5, 0.5], ["Ru", "8j", 0.073, 0.2132, 0.5], ["Ga", "2a", 0, 0, 0], ["B", "4g", 0.374, 0.874, 0]], "relaxed_in": "r²SCAN", "starting_structure": "a calculated one from the Alexandria database"}, "values": {"magnetic_order": "antiferromagnetic", "kind_of_order_is_decided_in_this_method": false, "net_moment_μB_per_formula_unit": 0.0, "site_moments_μB": {"V": [0.6, -0.6], "Ru2": [0.1, -0.1, 0.02, -0.02]}, "list_of_orders": [{"order": "the ground state's order (spins opposed in all of the V–V pairs at 4.55 Å, half at 4.75 Å and none at 6.72 Å)", "energy_meV_per_magnetic_atom": -3.9}, {"order": "spins opposed in all of the V–V pairs at 4.55 Å, half at 4.75 Å and all at 6.72 Å", "energy_meV_per_magnetic_atom": -2.2}, {"order": "spins opposed in none of the V–V pairs at 4.55 Å, half at 4.75 Å and all at 6.72 Å", "energy_meV_per_magnetic_atom": -0.8}, {"order": "parallel spins", "energy_meV_per_magnetic_atom": 0}]}, "ground_state": {"method": "r²SCAN", "program": "dft", "energy_above_hull_meV_per_atom": 65}, "notes_on_the_results": {"notes": ["By their coarse meshes of k-points, the list's energies can be several meV off.", "The magnetic order is undecided, since the lowest states are too close to rank with confidence. One of them has a net moment of 0.7 μB per formula unit, and the values are for another. Spins are parallel out to 2.92 Å, and opposed in all of the V–V pairs at 4.54 Å and in half at 4.75 Å.", "This is the lowest state found from 12 collinear starts. The list's distances and energies, per V, are from rougher runs with fewer k-points, on the structure relaxed from parallel spins. With the two compared states relaxed and with the full k-points, this state lies 2.4 meV per V below parallel spins. The list leaves out further states, from +0.4 up."]}}